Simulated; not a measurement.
{"formula": "Rb2LiCoH6", "space_group": "P-3m1", "property": "lattice thermal conductivity", "of": {"temperature_K": 300}, "method": {"name": "the phonons' Boltzmann equation with three-phonon, four-phonon and isotope scattering, and wave-like tunnelling between branches, on forces from r²SCAN", "program": "The DFT code, and phono3py 4.13, with our own scripts for the force constants, the four-phonon rates and the isotopes' scattering", "known_error": "In our test of r²SCAN near 300 K on 44 crystals that are bonded in three dimensions, it lay typically 13% above single crystals' measured values and 50% above polycrystals', and one in ten was off by a factor of 2. None of those was a metal or a magnet, or held hydrogen. Our first tests had four-phonon rates from the quartic constants alone. With this record's method, on r²SCAN's or r²SCAN+rVV10's forces from the DFT code, 68 crystals' conductivities near 300 K lay a median of 12% above their measured values, and missed them by a factor of 1.3 on average. Most of those have no molecular ion."}, "notes": ["The crystal is taken as perfectly ordered, and any mixing of its elements on one kind of site, as in a solid solution, would usually lower the conductivity, and greatly if their masses differ widely.", "The conductivity is a mean over directions, for the perfect lattice as it is at 0 K, whether or not that survives to this temperature.", "The force constants were fitted to the forces in 96 randomly displaced supercells, with Born charges found by perturbation theory with r²SCAN.", "The strongest bonds set the cubic forces' share, which says little of a loosely held atom.", "The carriers' medians are weighted by the heat that each mode carries, and that of the free path needn't be the product of the other two. These medians follow whichever modes still carry the heat, so more scattering can raise them.", "The carriers' speed along a direction is only its part that way, and the figures that name no direction are of the mean.", "Branches are counted from the lowest at each wavevector.", "The phonons' mesh has 891 wavevectors, and a listed mode's share of the heat is that of all its equivalent wavevectors together. The modes nearest Γ also stand for the longer waves that the mesh misses, so their shares, and those of the lowest frequencies, depend on the mesh.", "Tunnelling between branches is in the conductivity, and is left out of the shares of the heat and of the medians.", "Hydrogen's zero-point motion is large, and its effect on the force constants is left out. In our test, r²SCAN gave LiH 1.5 times its measured conductivity, and NaH 3 times a pressed pellet's.", "Wavevectors q are in the reciprocal axes of the conventional cell.", "The remaining notes are on the crystal's structure and ground state.", "The gap in r²SCAN is typically 20 to 30% too narrow, by our tests."], "values": {"conductivity_W_per_m_K": 4.2, "conductivity_by_axis_W_per_m_K": {"a": 2.8, "b": 2.8, "c": 6.9}, "isotopically_pure_conductivity_W_per_m_K": null, "conductivity_in_100_nm_grains_W_per_m_K": 3.3, "conductivity_by_axis_within_one_100_nm_grain_W_per_m_K": {"a": 2.1, "b": 2.1, "c": 5.7}, "frequency_below_which_heat_is_carried_in_100_nm_grains_cm-1": {"50%": 75, "90%": 199}, "percent_of_heat_by_the_lowest_three_branches_in_100_nm_grains": 45, "lattice_thermal_diffusivity_mm2_per_s": 2.8, "isochoric_heat_capacity_MJ_per_m3_K": 1.52, "heat_carriers": {"median_free_path_nm": 17, "median_speed_km_per_s": 2.3, "median_lifetime_ps": 7.8, "percent_of_heat_capacity_that_carries_half_the_heat": 4.7}, "heat_carriers_along_the_best_direction": {"median_speed_km_per_s": 3.7, "median_lifetime_ps": 3.5, "percent_of_heat_capacity_that_carries_half_the_heat": 2.2}, "heat_carriers_along_the_worst_direction": {"median_speed_km_per_s": 1.5, "median_lifetime_ps": 13, "percent_of_heat_capacity_that_carries_half_the_heat": 1.2}, "frequency_below_which_heat_is_carried_cm-1": {"50%": 65, "90%": 199}, "percent_of_heat_by_frequency_cm-1": {"0 to 25": 8, "25 to 50": 34, "50 to 75": 15, "75 to 100": 12, "100 to 125": 1, "125 to 150": 8, "150 to 175": 10, "175 to 200": 5, "200 to 225": 6, "over 225": 2}, "percent_of_heat_by_branch": {"1": 17, "2": 16, "3": 18, "4": 6, "5": 2, "6": 4, "7 to 30": 37}, "modes_that_carry_the_most_heat": [{"branch": 3, "at": "q = (1/9, 0, 0)", "equivalent_wavevectors": 6, "frequency_cm-1": 28, "speed_km_per_s": 3.7, "lifetime_ps": 25, "percent_of_heat": 3.1}, {"branch": 2, "at": "q = (1/9, 0, 0)", "equivalent_wavevectors": 6, "frequency_cm-1": 16, "speed_km_per_s": 2.2, "lifetime_ps": 57, "percent_of_heat": 2.5}, {"branch": 3, "at": "q = (0, 1/9, 1/11)", "equivalent_wavevectors": 6, "frequency_cm-1": 30, "speed_km_per_s": 3.1, "lifetime_ps": 28, "percent_of_heat": 2.2}, {"branch": 1, "at": "q = (1/9, 0, 1/11)", "equivalent_wavevectors": 6, "frequency_cm-1": 17, "speed_km_per_s": 1.9, "lifetime_ps": 70, "percent_of_heat": 1.9}, {"branch": 2, "at": "q = (0, 1/9, 1/11)", "equivalent_wavevectors": 6, "frequency_cm-1": 28, "speed_km_per_s": 3.0, "lifetime_ps": 22, "percent_of_heat": 1.5}, {"branch": 3, "at": "q = (0, 0, 1/11)", "equivalent_wavevectors": 2, "frequency_cm-1": 29, "speed_km_per_s": 3.7, "lifetime_ps": 35, "percent_of_heat": 1.5}, {"branch": 2, "at": "q = (1/9, 0, 1/11)", "equivalent_wavevectors": 6, "frequency_cm-1": 28, "speed_km_per_s": 2.4, "lifetime_ps": 30, "percent_of_heat": 1.3}, {"branch": 2, "at": "q = (1/9, 1/9, 1/11)", "equivalent_wavevectors": 12, "frequency_cm-1": 33, "speed_km_per_s": 2.3, "lifetime_ps": 18, "percent_of_heat": 1.2}], "heat_capacity_weighted_anharmonic_linewidth_percent_of_frequency": 2.9, "cubic_forces_at_classical_thermal_displacements_percent_of_harmonic": 20, "four_phonon_percent_of_heat_carrying_phonons_scattering": 7, "tunnelling_percent_of_conductivity": 3}, "structure": {"cell": {"a": 5.834, "c": 4.711}, "sites": [["Rb", "2d", "1/3", "2/3", 0.2555], ["Li", "1a", 0, 0, 0], ["Co", "1b", 0, 0, 0.5], ["H", "6i", 0.1261, 0.8739, 0.6907]], "relaxed_in": "r²SCAN", "starting_structure": "a calculated one, made by putting other elements into a structure from the Materials Project or the Crystallography Open Database and relaxing it with the learned potential PET-OMat"}, "ground_state": {"method": "r²SCAN", "program": "dft", "energy_above_hull_meV_per_atom": 0, "magnetic_order": "none"}, "notes_on_the_results": {"notes": ["The isotopes' scattering is by Tamura's formula, with each atom's density of modes from our own sum over 33,333 wavevectors, in place of phono3py's widths.", "The four-phonon rates are our own sum of the golden rule. Beside the quartic constants, their amplitude has the cubic ones in second order, which cancel much of the quartic term where stiff bonds swing.", "Resonances, which the three-phonon rates already count, are subtracted from the four-phonon ones, and a rate that then falls below zero is set to zero. Setting those rates to zero raises the mean linewidth by at least 24%.", "The isotopically pure conductivity isn't given, since it's sensitive to the four-phonon rates. A mode whose rate is set to zero may be left with hardly any scattering but the isotopes'.", "The conductivity would be 8% higher without four-phonon scattering, and 5% lower in the relaxation-time approximation.", "Our own correction for the longest sound waves, which phono3py's mesh samples poorly, gives 7% of the conductivity.", "The grains' walls are taken to scatter every phonon. The conductivity in grains includes 0.14 W/(m K) of tunnelling, which was calculated again with the walls' scattering added to the modes' widths. The values by axis within one grain include tunnelling.", "Tunnelling isn't calculated again for the mean value without four-phonon scattering, but is held at 0.14 W/(m K).", "By the fitted force constants, the lowest optical mode at Γ is 63 cm⁻¹, moving the atoms mostly along c, with 100% of its kinetic energy on Rb; and the lowest mode of the waves that double the cell, at M, is 42 cm⁻¹, moving the atoms mostly along c, with 57% of its kinetic energy on Rb and 36% on Co. A mode can be low because its atoms are heavy, so these shares needn't show which atom is held most loosely.", "A separate calculation of its harmonic spectrum, by frozen waves, found no imaginary mode at its own wavevectors."]}, "run_times": {"this_property": ["Drawing of randomly displaced supercells: 1 s on 4 vCPUs (AMD EPYC).", "r²SCAN single point, 74 runs: from 6 s (30 atoms, 24 k-points) to 22 s (50 atoms, 18 k-points) on 16 vCPUs, summing to 13 min.", "r²SCAN single point, 26 runs: from 14 s (30 atoms, 16 k-points) to 27 s (40 atoms, 12 k-points) on 4 vCPUs (Intel Xeon), summing to 8.6 min.", "r²SCAN DFPT permittivity and Born charges with their ground state (10 atoms, 150 k-points, further k-points of its own for the field's response): 10 s on 16 vCPUs (Intel Xeon).", "phono3py and our own script, phonon Boltzmann transport with three-phonon scattering and randomly sampled four-phonon processes, after a fit of force constants to given forces (10 atoms, 891 three-phonon q-points): 14 min on 16 vCPUs (AMD EPYC).", "Together these used 7.6 vCPU-hours."]}}